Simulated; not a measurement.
{"formula": "La2Y3Ni2", "space_group": "C2/m", "property": "surface energy and work function", "of": {"face": "(0 1 0)", "termination": "La2Y3Ni2, with La2Y3Ni2 at 1.82 Å beneath it as cut"}, "method": {"name": "r²SCAN on a slab", "program": "dft", "known_error": "In our r²SCAN tests on four faces of Fe and Ni, work functions were 0.25 to 1.0 eV too low, and Fe's mean surface energy matched measurement; other magnets' are untested."}, "notes": ["The slab was started in the crystal's magnetic order, and no other was tried at the face.", "The surface stress is rough: in our test on one face of a metal, it went from 0.8 to 1.9 N/m with the mesh and the thickness.", "The slab is bare and stoichiometric. A learned potential (PET-OMat) chose its cut and starting positions, from which r²SCAN relaxed it. A reconstruction may have been missed, and no other thickness was tried."], "caution": "The crystal's structure or ground state is in some doubt; see the notes after the results.", "structure": {"cell": {"a": 12.526, "b": 3.647, "c": 9.244, "beta": 115.44}, "sites": [["La", "4i", 0.328, 0, 0.1944], ["Y", "2a", 0, 0, 0], ["Y", "4i", 0.1174, 0, 0.4235], ["Ni", "4i", 0.3298, 0, 0.7605]], "relaxed_in": "r²SCAN", "starting_structure": "a calculated one from the Alexandria database", "slab": {"atoms": 42, "thickness_A": 10.9, "surface_cell": {"a": 9.24, "b": 11.95, "gamma": 71.1}}}, "values": {"surface_energy_J_per_m2": 1.07, "work_function_eV": 3.0, "tensile_surface_stress_averaged_over_directions_N_per_m": 1.3, "outer_atoms_move_out_from_slab_middle_A": {"Ni": -0.29, "Y": {"least": -0.18, "greatest": 0.04}, "La": 0.05}}, "ground_state": {"method": "r²SCAN", "program": "dft", "energy_above_hull_meV_per_atom": 30, "magnetic_order": "ferromagnetic"}, "notes_on_the_results": {"notes": ["The cut breaks 11.5 La–Y (3.77 to 3.81 Å), 7.7 Y–Ni (2.76 to 2.95 Å), 7.7 Y–Y (3.51 to 3.65 Å), 5.7 La–La (3.65 to 3.74 Å) and 3.8 La–Ni (2.85 Å) bonds per nm², for the two new faces together.", "The remaining notes are on the crystal's structure and ground state.", "DFT often gives a metal weak moments that the real one lacks, so this one's may not be real."]}, "run_times": {"this_property": ["The learned potential PET-OMat, first guess at the structure, which DFT may not use (7 atoms): 6 s on 4 vCPUs (AMD EPYC).", "The learned potential PET-OMat, screening and relaxations of candidate slabs, 3 runs (at most 96 atoms): from 20 s (1 face) to 4.5 min (14 faces) on 16 vCPUs, summing to 5.3 min.", "r²SCAN relaxation in a fixed cell, 4 runs (spin-polarised, cell with vacuum): from 2.4 min (14 atoms, 50 k-points, 5 steps) to 9.4 min (42 atoms, 16 k-points, 5 steps) on 16 vCPUs (Intel Xeon), summing to 21 min.", "r²SCAN single point, 8 runs (spin-polarised): from 79 s (14 atoms, 105 k-points, cell with vacuum) to 8.9 min (42 atoms, 30 k-points, cell with vacuum) on 16 vCPUs, summing to 34 min.", "Together these used 16 vCPU-hours.", "These runs were for 4 cuts of its faces together."]}}